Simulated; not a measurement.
{"formula": "LiMgAl3H12", "space_group": "P2_1/c", "property": "band gap", "method": {"name": "HSE06, without phonons or spin–orbit coupling, but for the values that name the coupling", "program": "dft"}, "notes": ["HSE06's band edges were sought on its k-mesh, at points where the ground state's bands lie at or near their edges, and where its own levels pointed to a narrower gap. So a place that symmetry doesn't fix is usually taken from those bands, and is only rough.", "Coordinates of k are in the reciprocal axes of the conventional cell."], "values": {"band_gap_eV": 6.18, "gap_type": "indirect, but nearly direct", "valence_top_at": "near k = (0.28, 0.04, −0.67)", "conduction_bottom_at": "near k = (0.5, 0.17, 0)", "least_direct_gap_eV": 6.2, "least_direct_gap_at": "near k = (0.5, 0.12, 0)", "band_gap_with_spin_orbit_eV": 6.18}, "structure": {"cell": {"a": 8.278, "b": 8.741, "c": 14.019, "beta": 124.71}, "sites": [["Li", "4e", 0.1305, 0.0281, 0.3806], ["Mg", "4e", 0.3707, 0.0308, 0.1168], ["Al", "4e", 0.0411, 0.7485, 0.0034], ["Al", "4e", 0.2354, 0.1313, 0.8452], ["Al", "4e", 0.4765, 0.6226, 0.8608], ["H", "4e", -0.0014, 0.6253, 0.9072], ["H", "4e", 0.0507, 0.6867, 0.1146], ["H", "4e", 0.0422, 0.0271, 0.7841], ["H", "4e", 0.1261, 0.1204, 0.0623], ["H", "4e", 0.2098, 0.1883, 0.323], ["H", "4e", 0.2452, 0.661, 0.5463], ["H", "4e", 0.2986, 0.073, 0.5461], ["H", "4e", 0.3409, 0.624, 0.9088], ["H", "4e", 0.3609, 0.1039, 0.9856], ["H", "4e", 0.3786, 0.5066, 0.7513], ["H", "4e", 0.3839, 0.0709, 0.8123], ["H", "4e", 0.4786, 0.7123, 0.3078]], "relaxed_in": "r²SCAN", "starting_structure": "a calculated one from the Materials Project"}, "ground_state": {"method": "r²SCAN", "program": "dft", "energy_above_hull_meV_per_atom": 39, "band_gap_eV": 5.56, "magnetic_order": "none"}, "notes_on_the_results": {"notes": ["At their nearest, the two edges' k-points lie 0.20 Å⁻¹ apart.", "Spin–orbit coupling doesn't change the gap in r²SCAN on this structure, and so is taken not to change HSE06's."], "on_the_method": {"known_error": "In our tests on 19 crystals other than halides to which it gave over 6 eV, HSE06 missed the measured gap, mostly an edge of absorption, by 0.65 eV on average, and was usually too narrow."}}, "run_times": {"this_property": ["HSE06 single point with band energies (68 atoms, 8 k-points, bands at 8 k-points): 35 s on 32 vCPUs (AMD EPYC).", "r²SCAN+SOC single point with band energies (68 atoms, 12 k-points, with a search for the band edges over many further k-points): 33 s on 16 vCPUs (AMD EPYC).", "Together these used 27 vCPU-minutes.", "Of these, the runs added for a study of the band edges with spin–orbit coupling (methods run: r²SCAN+SOC) used 8.8 vCPU-minutes.", "A calculation may also rest on runs that weren't added for it."]}}